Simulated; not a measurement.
{"formula": "Ta2Ga", "space_group": "I4/mcm", "property": "plasma frequency and Fermi velocity", "method": {"name": "r²SCAN", "program": "The DFT code and BoltzTraP2 26.3.1", "known_error": "In our tests on 28 metals, its plasma frequencies missed the measured ones by 13% in the median and were mostly too high, most of all in the magnets Fe and FeSn, at 1.7 and 2.6 times the measured."}, "notes": ["BoltzTraP2 interpolated the bands from 196 irreducible k-points. The sums over the Fermi surface are at 300 K, without spin–orbit coupling. The plasma frequency is Drude's, unscreened. All electrons are taken to have one mean free path λ, which isn't calculated. Correlations that make electrons heavier are left out."], "caution": "The crystal's structure or ground state is in some doubt; see the notes after the results.", "structure": {"cell": {"a": 6.277, "c": 5.102}, "sites": [["Ta", "8h", 0.1567, 0.6567, 0], ["Ga", "4a", 0, 0, 0.25]], "relaxed_in": "r²SCAN", "starting_structure": "a calculated one from the Open Quantum Materials Database"}, "values": {"plasma_frequency_eV": 3.89, "rms_fermi_velocity_1e5_m_per_s": 4.59, "resistivity_times_mean_free_path_1e-16_ohm_m2": 15.1, "lowest_plasma_frequency_eV": 3.15, "highest_plasma_frequency_eV": 5.06, "resistivity_times_mean_free_path_along_best_axis_1e-16_ohm_m2": 9.55, "resistivity_times_mean_free_path_along_worst_axis_1e-16_ohm_m2": 21.3}, "ground_state": {"method": "r²SCAN", "program": "dft", "energy_above_hull_meV_per_atom": 0, "magnetic_order": "none"}, "notes_on_the_results": {"notes": ["The plasma frequency is 3.15 eV in the ab plane and 5.06 along c, with a root mean square of 3.89. On their own k-mesh, these sums have 0.46 states per eV and atom at the Fermi level.", "The resistivity times λ is 21.3 × 10⁻¹⁶ Ω m² in the ab plane and 9.55 along c, with a harmonic mean of 15.1.", "The remaining notes are on the crystal's structure and ground state.", "Learned potentials relaxed some other structures of this formula and put them higher, and DFT didn't calculate them, so one may still be lower."]}, "run_times": {"this_property": ["r²SCAN single point with band energies, 3 runs (6 atoms, 8×8×8 k-mesh): from 16 s (bands at 75 k-points) to 21 s (bands at 320 k-points) on 4 vCPUs (AMD EPYC), summing to 56 s.", "BoltzTraP2, band interpolation and Boltzmann transport, 2 runs (6 atoms, 4 bands): 4 s (75 irreducible k-points) and 5 s (196 irreducible k-points) on 4 vCPUs (AMD EPYC).", "Together these used 4.3 vCPU-minutes."]}}